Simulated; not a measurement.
{"formula": "Li3Mg5PbSb3", "space_group": "R3m", "property": "effective masses", "method": {"name": "r²SCAN+rVV10 without spin–orbit coupling or phonons, as the bare bands' conductivity masses, averaged over each edge's carriers at 300 K", "program": "The DFT code and BoltzTraP2 26.3.1", "known_error": "Without spin–orbit coupling, masses in compounds of Tl, Pb, Bi, Po or At can be far off, and in our tests on two lead chalcogenides were about four times the measured ones or more."}, "notes": ["A carrier's mass is the harmonic mean over directions.", "The distance to the next band is the least at one k-point, among the states within 0.1 eV of the edge.", "Spin–orbit coupling on its heavy atoms can change the masses markedly.", "Spin–orbit coupling splits a degenerate valence top, and can make the holes' density-of-states mass lighter.", "Coordinates of k are in the reciprocal axes of the conventional cell.", "The remaining notes are on the crystal's structure and ground state.", "Without spin–orbit coupling, the gap in r²SCAN+rVV10 of a compound of Pb, Bi or Po can be far wider than the real one, as it is in PbTe and Bi₂Te₃.", "With spin–orbit coupling a gap in r²SCAN+rVV10 is usually too narrow, so it needn't be nearer the real one than the gap without."], "values": {"electron_mass_mₑ": 0.3, "electron_density_of_states_mass_mₑ": 0.65, "effective_density_of_conduction_states_at_300_K_per_cm3": 1.3e+19, "conduction_bottom_at": "zone-boundary point k = (0, 0.5, 1)", "distance_to_the_next_conduction_band_eV": 0.41, "hole_mass_mₑ": 0.47, "hole_masses_by_direction_mₑ": {"in the ab plane": 0.32, "along c": 38}, "hole_density_of_states_mass_mₑ": 1.2, "effective_density_of_valence_states_at_300_K_per_cm3": 3.4e+19, "valence_top_at": "Γ", "distance_to_the_next_valence_band_eV": 0.0}, "structure": {"cell": {"a": 4.716, "c": 46.178}, "sites": [["Li", "3a", 0, 0, 0], ["Li", "3a", 0, 0, 0.2507], ["Li", "3a", 0, 0, 0.5014], ["Mg", "3a", 0, 0, 0.1259], ["Mg", "3a", 0, 0, 0.3743], ["Mg", "3a", 0, 0, 0.6255], ["Mg", "3a", 0, 0, 0.7499], ["Mg", "3a", 0, 0, 0.8766], ["Pb", "3a", 0, 0, 0.0628], ["Sb", "3a", 0, 0, 0.3121], ["Sb", "3a", 0, 0, 0.563], ["Sb", "3a", 0, 0, 0.8142]], "relaxed_in": "r²SCAN+rVV10", "starting_structure": "a calculated one, made by putting other elements into a structure from the Materials Project or the Crystallography Open Database and relaxing it with the learned potential PET-OMat"}, "ground_state": {"method": "r²SCAN+rVV10", "program": "dft", "energy_above_hull_meV_per_atom": 8, "magnetic_order": "none"}, "notes_on_the_results": {"notes": ["Two bands meet at the valence top, to within 5 meV."]}, "run_times": {"this_property": ["r²SCAN+rVV10 single point with band energies, 2 runs (12 atoms, 100 k-points): 13 s (bands at 1 k-point) and 14 s (bands at 24 k-points) on 4 vCPUs (Intel Xeon).", "r²SCAN+rVV10 single point with band energies, 5 runs (12 atoms, 100 k-points): from 17 s (bands at 124 k-points) to 38 s (bands at 252 k-points) on 16 vCPUs, summing to 2.1 min.", "BoltzTraP2, band interpolation and Boltzmann transport (12 atoms, 4 bands, 613 irreducible k-points): 11 s on 4 vCPUs (AMD EPYC).", "Together these used 37 vCPU-minutes."]}}